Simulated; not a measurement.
{"formula": "C10H12ClNO3S", "space_group": "P-1", "property": "Bader charges", "method": {"name": "r²SCAN+rVV10, with Bader's analysis of the density", "program": "our DFT code", "known_error": "In our tests on over 100 crystals, our DFT code's and VASP's mean charges of an element differed by 0.01 e in the median, and by about 0.3 e at most, in perchlorates, where our DFT code's match a calculation with all the electrons."}, "notes": ["Sites are numbered by element in the order of the structure's list, and are given only where an element's atoms differ by 0.05 e or more.", "A Bader charge is not an oxidation state: in a salt it's usually smaller, and in an alloy it also counts how the atoms share the space.", "Our own script averages the atoms' charges, and gives any maximum of the density on a bond between two like atoms of a non-metal or metalloid to those atoms.", "The remaining notes are on the crystal's structure and ground state.", "In a crystal of molecules, the gap in r²SCAN+rVV10 was typically 35 to 45% narrower than by G₀W₀ in our tests."], "structure": {"cell": {"a": 8.127, "b": 8.633, "c": 8.852, "alpha": 92.37, "beta": 103.71, "gamma": 110.18}, "sites": [["C", "2i", -0.0077, 0.0208, 0.2145], ["C", "2i", 0.0279, 0.2242, 0.4279], ["C", "2i", 0.1041, 0.1553, 0.3295], ["C", "2i", 0.1584, 0.8423, 0.5895], ["C", "2i", 0.1936, 0.0451, 0.8023], ["C", "2i", 0.2118, 0.6887, 0.2008], ["C", "2i", 0.2682, 0.9764, 0.7042], ["C", "2i", 0.2933, 0.4499, 0.1335], ["C", "2i", 0.3148, 0.6704, 0.955], ["C", "2i", 0.336, 0.6331, 0.1232], ["H", "2i", 0.0519, 0.9692, 0.1381], ["H", "2i", 0.0717, 0.6391, 0.1276], ["H", "2i", 0.217, 0.7882, 0.514], ["H", "2i", 0.1733, 0.6121, 0.886], ["H", "2i", 0.277, 0.1483, 0.8936], ["H", "2i", 0.2141, 0.6472, 0.3157], ["H", "2i", 0.2573, 0.8243, 0.216], ["H", "2i", 0.3562, 0.8046, 0.9534], ["H", "2i", 0.4133, 0.0244, 0.7167], ["H", "2i", 0.3986, 0.6264, 0.8978], ["H", "2i", 0.4446, 0.5208, 0.3673], ["H", "2i", 0.4771, 0.698, 0.1926], ["O", "2i", 0.196, 0.3367, 0.0297], ["O", "2i", 0.3686, 0.1295, 0.2281], ["O", "2i", 0.4482, 0.2704, 0.4986], ["N", "2i", 0.3749, 0.4213, 0.2813], ["S", "2i", 0.3376, 0.2351, 0.3383], ["Cl", "2i", 0.1579, 0.3933, 0.571]], "relaxed_in": "r²SCAN+rVV10", "starting_structure": "a measured one from the Crystallography Open Database"}, "values": {"mean_charges_e": {"C": 0.14, "H": 0.09, "O": -1.33, "N": -1.46, "S": 3.18, "Cl": -0.22}, "charges_of_unlike_sites_e": {"C1": 0.0, "C2": 0.07, "C3": -0.17, "C4": 0.02, "C5": 0.0, "C6": -0.04, "C7": -0.01, "C8": 1.48, "C9": -0.01, "C10": 0.04, "H1": 0.12, "H2": 0.06, "H3": 0.09, "H4": 0.02, "H5": 0.11, "H6": 0.01, "H7": 0.04, "H8": 0.03, "H9": 0.09, "H10": 0.01, "H11": 0.51, "H12": 0.03, "O1": -1.22, "O2": -1.37, "O3": -1.39}, "mean_basin_volumes_Å3": {"C": 10.0, "H": 6.1, "O": 17.9, "N": 13.2, "S": 5.7, "Cl": 29.9}}, "ground_state": {"method": "r²SCAN+rVV10", "program": "our DFT code", "energy_above_hull_meV_per_atom": 245, "magnetic_order": "none"}, "notes_on_the_results": {"notes": ["The remaining notes are on the crystal's structure and ground state.", "Its volume ends 7% smaller than in the measured structure from which it began. The calculation leaves out thermal and zero-point expansion."]}, "run_times": {"this_property": ["Our DFT code, r²SCAN+rVV10 single point with Bader charges (56 atoms, 80 k-points): 36 s on 16 vCPUs (AMD EPYC)."]}}